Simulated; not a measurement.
{"formula": "La3Mg4Pt4", "space_group": "Immm", "property": "electric field gradients and quadrupole couplings", "method": {"name": "r²SCAN", "program": "dft", "known_error": "These runs use's own PAW data, which differ from the ground state's."}, "notes": ["The gradients are for atoms at rest. Vzz is the tensor's principal value of largest size. A coupling is the size of eQVzz/h, for the isotope's tabulated quadrupole moment Q (Stone, IAEA, INDC(NDS)-0833, 2021). A site's number counts its element's sites in the structure's order.", "Spin–orbit coupling is left out, which can move the gradients at and beside Pt. In our tests it moved some heavy elements' by next to nothing, and Bi's in Bi₂Se₃ by over half."], "caution": "Some of these results are doubtful; see the notes after them.", "structure": {"cell": {"a": 4.05, "b": 8.125, "c": 15.047}, "sites": [["La", "2a", 0, 0, 0], ["La", "4j", 0.5, 0, 0.385], ["Mg", "8l", 0, 0.3099, 0.323], ["Pt", "4h", 0, 0.2157, 0.5], ["Pt", "4i", 0, 0, 0.2341]], "relaxed_in": "r²SCAN", "starting_structure": "a calculated one from the Alexandria database"}, "values": {"sites": {"La1": {"Vzz_1e21_V_per_m2": -2.94, "asymmetry": 0.26, "isotope": "139La", "quadrupole_coupling_size_MHz": 14.7, "highest_NQR_line_MHz": 3.12}, "La2": {"Vzz_1e21_V_per_m2": -8.67, "asymmetry": 0.27, "isotope": "139La", "quadrupole_coupling_size_MHz": 43.2, "highest_NQR_line_MHz": 9.19}, "Mg": {"Vzz_1e21_V_per_m2": -0.64, "asymmetry": 0.58, "isotope": "25Mg", "quadrupole_coupling_size_MHz": 3.09, "highest_NQR_line_MHz": 0.878}, "Pt1": {"Vzz_1e21_V_per_m2": -25.1, "asymmetry": 0.52, "Vzz_axis": "along c"}, "Pt2": {"Vzz_1e21_V_per_m2": -16.7, "asymmetry": 0.21, "Vzz_axis": "along b"}}}, "ground_state": {"method": "r²SCAN", "program": "dft", "energy_above_hull_meV_per_atom": 5, "magnetic_order": "none"}, "notes_on_the_results": {"notes": ["By Löwdin's projections in the DFT code, Pt1's d orbitals hold 9.15 electrons, and dxy + dx²−y² − (dxz + dyz)/2 − dz² is −0.07, with z along the axis of Vzz; Pt2's d orbitals hold 9.34 electrons, and dxy + dx²−y² − (dxz + dyz)/2 − dz² is −0.06, with z along the axis of Vzz. These counts move charge from anions to cations, so they compare only between sites with like neighbours, and to about 0.03 electron. A positive imbalance makes Vzz more positive, but uneven p orbitals, which aren't counted, often outweigh it.", "The gradient at Pt1 and Pt2 is what is left of large parts that cancel.", "At La1, La2 and Mg, a coarser mesh of k-points may change the gradient by up to a quarter, or by 0.04 × 10²¹ V/m² where it is small.", "We haven't compared a gradient at Pt1 and Pt2 with measurement, so the known error doesn't cover it."]}, "run_times": {"this_property": ["r²SCAN single point with electric field gradients (11 atoms, 960 k-points): 97 s on 4 vCPUs (Intel Xeon).", "r²SCAN single point with electric field gradients on a coarser k-mesh as a check (11 atoms, 384 k-points): 54 s on 4 vCPUs (Intel Xeon).", "r²SCAN single point (11 atoms, 384 k-points): 51 s on 4 vCPUs (AMD EPYC).", "Together these used 13 vCPU-minutes."]}}